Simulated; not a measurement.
{"formula": "C12H9InO6", "space_group": "Pmc2_1", "property": "electric field gradients and quadrupole couplings", "method": {"name": "r²SCAN+rVV10", "program": "dft", "known_error": "In our tests on 74 crystals, 83 quadrupole couplings of various elements lay typically 10% from the measured ones, and within 25% four times in five, though small ones can be far off."}, "notes": ["The gradients are for atoms at rest. Vzz is the tensor's principal value of largest size. A coupling is the size of eQVzz/h, for the isotope's tabulated quadrupole moment Q (Stone, IAEA, INDC(NDS)-0833, 2021). A site's number counts its element's sites in the structure's order.", "Spin–orbit coupling is left out, which can move the gradients at and beside In. In our tests it moved some heavy elements' by next to nothing, and Bi's in Bi₂Se₃ by over half.", "Our tests had no ²H. Where water or a CH₃, NH₃ or NH₄ group turns, a measured coupling is an average, and can be far smaller.", "The remaining notes are on the crystal's structure and ground state.", "The gap in r²SCAN+rVV10 is typically 20 to 30% too narrow, by our tests."], "caution": "Some of these results are doubtful; see the notes after them.", "values": {"sites": {"In": {"Vzz_1e21_V_per_m2": -7.83, "asymmetry": 0.14, "Vzz_axis": "at 27° to its shortest bond (to O)", "isotope": "115In", "quadrupole_coupling_size_MHz": 146, "highest_NQR_line_MHz": 24.3}, "H1": {"Vzz_1e21_V_per_m2": 4.36, "asymmetry": 0.09, "isotope": "2H", "quadrupole_coupling_size_MHz": 0.301, "highest_NQR_line_MHz": 0.233}, "H2": {"Vzz_1e21_V_per_m2": 3.26, "asymmetry": 0.13, "isotope": "2H", "quadrupole_coupling_size_MHz": 0.225, "highest_NQR_line_MHz": 0.176}, "H3": {"Vzz_1e21_V_per_m2": 2.89, "asymmetry": 0.05, "isotope": "2H", "quadrupole_coupling_size_MHz": 0.2, "highest_NQR_line_MHz": 0.152}, "H4": {"Vzz_1e21_V_per_m2": 2.82, "asymmetry": 0.04, "isotope": "2H", "quadrupole_coupling_size_MHz": 0.195, "highest_NQR_line_MHz": 0.148}, "H5": {"Vzz_1e21_V_per_m2": 2.84, "asymmetry": 0.06, "isotope": "2H", "quadrupole_coupling_size_MHz": 0.196, "highest_NQR_line_MHz": 0.15}, "C1": {"Vzz_1e21_V_per_m2": 2.68, "asymmetry": 0.07}, "C2": {"Vzz_1e21_V_per_m2": 3.22, "asymmetry": 0.13}, "C3": {"Vzz_1e21_V_per_m2": 3.89, "asymmetry": 0.47}, "C4": {"Vzz_1e21_V_per_m2": 2.14, "asymmetry": 0.67}, "C5": {"Vzz_1e21_V_per_m2": 3.35, "asymmetry": 0.24}, "C6": {"Vzz_1e21_V_per_m2": 3.38, "asymmetry": 0.14}, "C7": {"Vzz_1e21_V_per_m2": 2.9, "asymmetry": 0.28}, "O1": {"Vzz_1e21_V_per_m2": -13.6, "asymmetry": 0.68, "isotope": "17O", "quadrupole_coupling_size_MHz": 8.43, "highest_NQR_line_MHz": 2.35}, "O2": {"Vzz_1e21_V_per_m2": -13.1, "asymmetry": 0.65, "isotope": "17O", "quadrupole_coupling_size_MHz": 8.12, "highest_NQR_line_MHz": 2.28}, "O3": {"Vzz_1e21_V_per_m2": 10.1, "asymmetry": 0.92, "isotope": "17O", "quadrupole_coupling_size_MHz": 6.27, "highest_NQR_line_MHz": 1.68}, "O4": {"Vzz_1e21_V_per_m2": -10.5, "asymmetry": 0.69, "isotope": "17O", "quadrupole_coupling_size_MHz": 6.5, "highest_NQR_line_MHz": 1.81}}}, "structure": {"cell": {"a": 12.344, "b": 6.898, "c": 6.262}, "sites": [["In", "2a", 0, 0.1541, -0.0048], ["H", "2a", 0, 0.2246, 0.4117], ["H", "4c", 0.0619, 0.461, 0.6204], ["H", "4c", 0.2279, 0.3156, 0.4267], ["H", "4c", 0.3978, 0.1286, 0.9865], ["H", "4c", 0.4006, 0.3761, 0.2403], ["C", "2b", 0.5, 0.2146, 0.7207], ["C", "2b", 0.5, 0.2879, 0.5066], ["C", "4c", 0.1984, 0.205, 0.831], ["C", "4c", 0.3038, 0.2249, 0.721], ["C", "4c", 0.3043, 0.2922, 0.5075], ["C", "4c", 0.3997, 0.1832, 0.824], ["C", "4c", 0.4002, 0.323, 0.4033], ["O", "2a", 0, 0.1084, 0.3265], ["O", "2a", 0, 0.4713, 0.0546], ["O", "4c", 0.1127, 0.2535, 0.7286], ["O", "4c", 0.1896, 0.1451, 0.0199]], "relaxed_in": "r²SCAN+rVV10", "starting_structure": "a measured one from the Crystallography Open Database"}, "ground_state": {"method": "r²SCAN+rVV10", "program": "dft", "energy_above_hull_meV_per_atom": 156, "magnetic_order": "none"}, "notes_on_the_results": {"notes": ["Among the atoms of In, Vzz lies along 2 different directions.", "By Löwdin's projections, In's p orbital along the axis of Vzz holds 0.37 electrons, and the two across it 0.35 each on average. These counts move charge from anions to cations, so they compare only between sites with like neighbours, and to about 0.03 electron. In our tests an imbalance of under 0.2 electron followed the gradient poorly.", "Where the asymmetry is near 1, Vzz's sign and axis say little.", "The remaining notes are on the crystal's structure and ground state.", "The crystal's relaxation moved far from the starting structure.", "Its cell's b ends 7% shorter than in the measured structure from which it began. The calculation leaves out thermal and zero-point expansion."]}, "run_times": {"this_property": ["r²SCAN+rVV10 single point with electric field gradients (56 atoms, 72 k-points): 31 s on 16 vCPUs (AMD EPYC).", "r²SCAN+rVV10 single point (56 atoms, 72 k-points): 40 s on 16 vCPUs (AMD EPYC).", "Together these used 19 vCPU-minutes."]}}